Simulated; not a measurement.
{"formula": "MgIn2Al", "space_group": "I-4m2", "property": "relaxed structure and formation energy", "method": {"name": "r²SCAN", "program": "dft", "known_error": "On alloys and other crystals with few anions or none in our tests, it missed measured formation enthalpies by 0.05 eV per atom and volumes by 1.5% on average. Its competing phases and elements may have used any of our builds. Put on one zero, their energies agreed within 0.13 meV per atom in nine of ten, but about one magnetic run in fifty ended in another state."}, "notes": ["A learned potential took the relaxation's first steps, and DFT finished it. No distortion of lower symmetry was looked for, except any that an order of spins or orbitals brings, so the crystal may be unstable against one.", "The hull is built from a list of measured and predicted phases of these elements, in the same method. Most of those were relaxed by a learned potential and then loosely by DFT, which in a few left the potential's cell as it was.", "The states at the Fermi level are averaged over about 0.1 eV.", "A label such as In1 counts that element's sites, in the structure's order.", "The formation energy is relative to hcp Mg, tetragonal In and fcc Al.", "Our list of phases has no other structure of this formula, so none was compared."], "values": {"formation_energy_eV_per_atom": 0.032, "energy_above_hull_meV_per_atom": 111, "cohesive_energy_eV_per_atom": 2.49, "band_gap_eV": 0.0, "states_at_fermi_level_per_eV_per_atom": 0.38, "unenhanced_sommerfeld_coefficient_mJ_per_K2_per_mol_of_atoms": 0.9, "density_g_per_cm3": 5.32, "volume_Å3_per_atom": 21.93, "magnetic_order": "none", "dimensions_of_bonding": 3, "is_polar": false, "nearest_neighbours_Å": {"In–Al": 3.08, "Mg–In": 3.08}, "neighbours": {"Mg": "8 In (4 at 3.08 and 4 at 3.18 Å) and 4 Al at 3.18 Å [cuboctahedron]", "In1": "4 Mg at 3.08 Å, 4 In at 3.18 Å and 4 Al at 3.18 Å [cuboctahedron]", "In2": "4 Al at 3.08 Å, 4 Mg at 3.18 Å and 4 In at 3.18 Å [cuboctahedron]", "Al": "8 In (4 at 3.08 and 4 at 3.18 Å) and 4 Mg at 3.18 Å [cuboctahedron]"}, "lowest_mixture_of_other_formulas": [{"formula": "Mg2In5", "space_group": "P4/mbm", "share_of_atoms": 0.5, "formation_energy_eV_per_atom": -0.096, "structure_is_by_analogy": true}, {"formula": "Mg3In4", "space_group": "Cmmm", "share_of_atoms": 0.25, "formation_energy_eV_per_atom": -0.123, "structure_is_by_analogy": true}, {"formula": "Al", "share_of_atoms": 0.25}], "energy_above_that_mixture_meV_per_atom": 111}, "structure": {"cell": {"a": 4.358, "c": 9.237}, "sites": [["Mg", "2a", 0, 0, 0], ["In", "2b", 0, 0, 0.5], ["In", "2c", 0, 0.5, 0.25], ["Al", "2d", 0, 0.5, 0.75]], "relaxed_in": "r²SCAN", "before_relaxation": {"source": "a calculated one from the Alexandria database", "space_group": "I-4m2", "cell": {"a": 4.347, "c": 9.593}, "sites": [["Mg", "2a", 0, 0, 0], ["In", "2b", 0, 0, 0.5], ["In", "2c", 0, 0.5, 0.25], ["Al", "2d", 0, 0.5, 0.75]]}}, "notes_on_the_results": {"notes": ["No lower state came from starting with parallel or opposed spins."]}, "run_times": {"relaxation_and_ground_state": ["The learned potential PET-MAD, first guess at the structure, which DFT may not use (4 atoms): 10 s on 4 vCPUs (AMD EPYC).", "r²SCAN single point, 9 runs: from 5 s (4 atoms, 400 k-points, light settings) to 22 s (8 atoms, 216 k-points, spin-polarised, light settings) on 4 vCPUs (Intel Xeon), summing to 1.7 min.", "r²SCAN single point (8 atoms, 256 k-points, spin-polarised, light settings): 11 s on 16 vCPUs (Intel Xeon).", "r²SCAN relaxation (4 atoms, 432 k-points, 6 steps): 10 s on 4 vCPUs (Intel Xeon).", "r²SCAN relaxation (4 atoms, 3,087 k-points, 6 steps): 23 s on 16 vCPUs (Intel Xeon).", "r²SCAN single point with band energies (4 atoms, 600 k-points, bands at 210 k-points): 28 s on 4 vCPUs (Intel Xeon).", "Together these used 19 vCPU-minutes."]}}